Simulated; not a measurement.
{"formula": "NiSO4·H2O", "space_group": "C2/c", "property": "the elastic constants, and the bulk, shear and Young's moduli", "method": {"name": "small strains, starting from the crystal as relaxed in optB86b-vdW", "program": "VASP 6.6.1", "run_in": "optB86b-vdW", "as_run": ["VASP strained the relaxed crystal, in optB86b-vdW."], "by_quantity": ["bulk modulus: optB86b-vdW, Hill's mean"], "in_general": "The cell is strained slightly along each independent direction, its atoms are relaxed, and the elastic constants are read from the stresses, in the ground state's own method and magnetic order. The moduli are Hill's means for a dense polycrystal at 0 K. They say how a perfect crystal gives at first, and nothing of when it yields or breaks. Our DFT code, VASP or ABINIT gives the forces and stresses, and our own scripts fit the constants to them. Outside our DFT code they also relax the atoms, and they correct VASP's stress for its cutoff."}, "notes": ["VASP strained the relaxed crystal, in optB86b-vdW."], "structure": {"cell": {"a": 6.759, "b": 7.664, "c": 7.39, "beta": 117.21}, "sites": [["Ni", "4c", 0.25, 0.25, 0], ["H", "8f", 0.0891, 0.0452, 0.7033], ["S", "4e", 0, 0.4099, 0.25], ["O", "4e", 0, 0.878, 0.25], ["O", "8f", 0.0104, 0.3003, 0.0892], ["O", "8f", 0.2041, 0.4757, 0.8401]], "relaxed_in": "optB86b-vdW", "starting_structure": "a measured one from the Crystallography Open Database"}, "values": {"bulk_modulus_in_GPa": 71, "shear_modulus_in_GPa": 33, "Young's_modulus_in_GPa": 86}, "notes_on_the_results": {"notes": ["Elastic constants in GPa (atoms relaxed under strains of about 1%, x along a and y in the plane of a and b): C₁₁ = 173, C₁₂ = 71.7, C₁₃ = 43.3, C₂₂ = 102, C₂₃ = 38.4, C₃₃ = 101, C₄₄ = 38.0, C₅₅ = 43.0, C₆₆ = 21.5, C₁₅ = −28.5, C₂₅ = −7.8, C₃₅ = −7.6, C₄₆ = 5.4.", "A polycrystal, by Hill's mean: bulk modulus 71.0 GPa, shear modulus 32.9 GPa, Young's modulus 85.6 GPa, Poisson's ratio 0.30."]}, "run_times": {"this_calculation": ["The learned potential PET-OMat, finite-difference Hessian to precondition DFT's relaxation, 9 runs (18 atoms): 12 to 14 s each on 4 vCPUs, summing to 1.9 min.", "VASP, optB86b-vdW relaxation in a fixed cell for the elastic constants, 9 runs (18 atoms, 128 k-points, spin-polarised): from 4.9 min (2 steps) to 20 min (5 steps) on 32 vCPUs, summing to 86 min.", "Together these used 46 vCPU-hours."]}}